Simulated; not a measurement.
{"property": "adsorption energy", "adsorbate": "EtOH", "adsorbate_name": "ethanol", "adsorbate_formula": "C2H6O", "surface": "bare cubic TaN(100), distorted", "series": ["Adsorption of water and the alcohols, ROH, on bare cubic TaN(100), distorted, changing the group R", "Adsorption of ethyl compounds, EtX, on bare cubic TaN(100), distorted, changing the head group X", "Adsorption of EtOH on the bare (100) faces of cubic nitrides and carbides, changing the compound"], "definition": "The energy of the slab with one adsorbate, less those of the relaxed clean slab and the free adsorbate, so that a negative one means binding. It has no zero-point, thermal or spin–orbit term.", "method": "Plane-wave PAW DFT, with a dipole correction and Gaussian smearing of 0.2 eV, extrapolated to none. r²SCAN+rVV10 relaxed the slabs at a cutoff of 570 eV with a Γ-centred 3×3 mesh. rev-vdW-DF2 and vdW-DF2 each relaxed the lowest structure and its references again, with no search of its own (so a looser form may be lower in it) and with the slab scaled to its own lattice, at 510 eV (570 for vdW-DF2). The free adsorbate is in a box, at Γ with 0.01 eV of smearing, relaxed from a conformer that the learned potential OrbMol chose. The DFT code's cutoffs are the middle of a smooth edge, and its single points have its search for lower electronic states. The slab's runs have no spin.", "slab": "The slab was cut from the bulk crystal, with 3 atomic layers. The lowest is held at the bulk's places. The best arrangements from annealing with the learned potential PET-MAD-S were at most 0.01 eV lower in DFT. Its cell has 48 Ta and 48 N, and one adsorbate on one side, which is 0.65 per nm².", "search": "The learned potential PET-MAD with D3 and another learned potential proposed poses from 240 starts and 48 further moves. DFT took a few steps in 10 trials, and went on to relax 4. The search was for the whole molecule, and didn't look for its reactions, whose products may lie much lower. Starts were put in contact, so a barrier may lie between the gas and a structure here.", "known_errors": "Against 5 measured energies of small molecules on RuO₂, IrO₂ and TiN, r²SCAN+rVV10 failed our check. It missed them by 0.47 eV on average (41% of their mean), mostly binding too strongly. The other methods' errors in the energies were 31% in rev-vdW-DF2, 17% in vdW-DF2 and 36% in RPBE. Against the RPA on its own structures, on Cu, Ru, Mo and TiN, r²SCAN+rVV10 bound molecules more strongly by 0.42 eV on average (44%, in 38 cases), and atoms and radicals by 0.45 eV (12%, in 17). rev-vdW-DF2 did so by 21% and 13%. In 70 random cases, two searches that were at least as thorough as this one differed by over 0.05 eV in five (by up to 1.2 eV, or about 50%), and in a sixth only one of them found a minimum with the molecule whole. So a lower structure is missed in a few per cent or more. In 25 cases, 1.3 to 2 times the area moved the energy by 0.02 eV on average (1%), and 0.19 at most. On ten metallic faces two more held layers moved CO's and O's energies by 0.06 eV on average (2%), and by 0.13 at most. ", "notes": ["Real cubic TaN has vacancies. This perfect, thin slab distorts, which lifts one top N in four and lowers the energy by about 0.17 eV for each top Ta. That pattern is this cell's, not a measured one, and an adsorbate can change it.", "The energies here count from a higher, metastable form."], "adsorption_energy_eV": {"r²SCAN+rVV10": -1.28, "rev-vdW-DF2": -1.1, "vdW-DF2": -1.04}, "agreement": "The 3 functionals agree on the sign. They span 0.24 eV, or 19% of r²SCAN+rVV10's value.", "log10_of_the_desorption_rate_per_s": {"about": "Only an estimate, which takes the binding energy for the barrier. Its prefactor of 1e16 per second is assumed, and could be off by two or three powers of ten. Each 0.1 eV of error in the energy is about another, and r²SCAN+rVV10 mostly binds too strongly, so the true rate is probably higher, and may lie outside the range. A reaction may come first.", "150 °C": {"r²SCAN+rVV10": 1, "range_over_the_functionals": [1, 4]}, "300 °C": {"r²SCAN+rVV10": 5, "range_over_the_functionals": [5, 7]}}, "in_r²SCAN+rVV10": {"geometry": {"about": "A bond here is a distance within 0.4 Å of the sum of two covalent radii, or 0.3 Å with H.", "binding": "Its O is bonded to 1 Ta of the surface.", "bonds_to_the_surface": {"adsorbate O (which had bonds to 1 C and 1 H) to surface Ta (which had 5 N among its neighbours)": {"ang": [2.22], "bond_index_ICOBI": [0.35]}}, "height_of_its_lowest_O_over_the_outermost_N_ang": 1.56, "its_most_changed_bonds_free_and_adsorbed_ang": {"C–O": [[1.426, 1.448]], "O–H": [[0.96, 0.975]]}, "angles_free_and_adsorbed_deg": {"at its bonded O": [[108.3], [112.0]]}, "largest_move_in_the_slab_but_for_H_ang": {"N": 0.09}, "shortest_distance_to_its_periodic_images_ang": 9.61}, "parts_of_the_energy_eV": {"straining_the_slab": 0.09, "straining_the_adsorbate": 0.05, "joining_the_two_in_those_shapes": -1.42}, "rVV10's_term_within_the_whole_eV": -0.3, "bader_charges_e": {"net_on_the_adsorbate's_atoms": -0.01, "at_its_closest_bonds_before_and_after": {"adsorbate O (which had bonds to 1 C and 1 H)": [-1.11, -1.19], "surface Ta (which had 5 N among its neighbours)": [1.81, 1.9]}}, "dipole_of_the_free_adsorbate_debye": 1.54, "work_function_clean_and_covered_eV": [3.35, 2.84], "d_band_centre_of_the_clean_site_from_the_fermi_level_eV": {"Ta": 0.54}, "structure": {"about": "In Å, from the slab's nearest atom, with z along the outward normal.", "cell_ang": [[12.409, 0.0, 0.0], [0.0, 12.409, 0.0], [0.0, 0.0, 26.0]], "adsorbate": ["C -0.51 -3.09 3.01", "C -1.82 -2.58 2.47", "O -1.63 -1.51 1.51", "H 0.03 -2.30 3.54", "H 0.12 -3.48 2.21", "H -0.70 -3.90 3.72", "H -2.37 -3.35 1.92", "H -2.47 -2.20 3.26", "H -0.91 -0.90 1.78"], "nearest_atoms_of_the_slab": ["N 0.00 0.00 0.00", "Ta -1.48 -1.52 -0.71", "N -3.10 -3.14 -0.63", "N 0.03 -3.15 -0.47", "N -3.16 -0.01 -0.65", "Ta -1.44 -4.79 -0.77", "Ta 1.40 -1.45 -0.73", "Ta -1.44 1.42 -0.76", "Ta 1.41 -4.81 -0.75", "N -0.04 -6.24 -0.06", "Ta -4.79 -4.60 -0.77"]}}, "as_the_other_functionals_relaxed_it": {"rev-vdW-DF2": {"lattice_longer_by_percent": 0.4, "bond_from_its_O_to_Ta_ang": 2.23}, "vdW-DF2": {"lattice_longer_by_percent": 2.9, "bond_from_its_O_to_Ta_ang": 2.29, "note": "Relaxed again without the adsorbate, its slab ended 0.05 eV below its first form in this functional, and its energies count from that lower one."}}, "orbital_levels_from_the_vacuum_eV": {"about": "An empty level within 1.2 eV of the vacuum is left out.", "r²SCAN+rVV10": {"free_adsorbate": {"highest_filled": -6.51}}}, "runs_below": "They are those on the slab with its adsorbate, and any that ran out of memory. The references' had like inputs, and are left out with their warnings. The first steps were stopped after six on purpose, which the DFT code can call a failure.", "run_times": ["run in the DFT code that needed more memory, 14 runs: 126 to 365 s each on 8 vCPUs (AMD EPYC).", "relaxations with a learned potential, and not DFT (105 atoms): 30 s on one shared H100.", "search for poses with the learned potential PET-MAD-S 1.6.0 and D3 (105 atoms): 1,070 s on 16 vCPUs (AMD EPYC).", "r²SCAN+rVV10 first steps from several poses in the DFT code, 3 runs (105 atoms): 1,137 to 2,680 s each on 16 vCPUs (AMD EPYC).", "r²SCAN+rVV10 relaxation, 4 runs (105 atoms): 1,417 to 2,862 s each on 16 vCPUs (AMD EPYC).", "r²SCAN+rVV10 single point, 4 runs (105 atoms): 501 to 1,362 s each on 16 vCPUs (AMD EPYC).", "rev-vdW-DF2 relaxation (105 atoms): 1,629 s on 16 vCPUs (AMD EPYC).", "rev-vdW-DF2 single point (105 atoms): 170 s on 16 vCPUs (AMD EPYC).", "vdW-DF2 relaxation (105 atoms): 2,072 s on 16 vCPUs (AMD EPYC).", "vdW-DF2 single point (105 atoms): 247 s on 16 vCPUs (AMD EPYC)."]}